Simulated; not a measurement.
{"formula": "Ba2FeTaO6", "space_group": "Fm-3m", "property": "effective masses", "method": {"name": "r²SCAN+U without spin–orbit coupling or phonons, as the bare bands' conductivity masses, averaged over each edge's carriers at 300 K", "program": "The DFT code and BoltzTraP2 26.3.1"}, "notes": ["The distance to the next band is the least at one k-point, among the states within 0.1 eV of the edge.", "The masses are averaged over magnetic domains.", "Spin–orbit coupling on its heavy atoms can change the masses markedly.", "The moments are held in their order, which a real crystal may have lost at 300 K. Another order, even of nearly the same energy, can halve or double a heavy mass.", "These masses can depend strongly on the U, and with the same U two codes differed by a quarter in one of our tests. Real carriers in such a crystal may hop as small polarons, which are left out.", "The remaining notes are on the crystal's structure and ground state.", "In our tests on oxides, the gap in r²SCAN with a U missed measured ones by 0.5 eV on average, and was about as often too wide as too narrow.", "r²SCAN+U can choose the wrong magnetic order, or give one to a crystal that really has none."], "caution": "Some of these results are doubtful; see the notes after them.", "values": {"electron_mass_mₑ": 3.1, "electron_density_of_states_mass_mₑ": 7.9, "effective_density_of_conduction_states_at_300_K_per_cm3": 5.6e+20, "distance_to_the_next_conduction_band_of_its_spin_eV": 0.0, "hole_mass_mₑ": 1.4, "hole_density_of_states_mass_mₑ": 3.1, "effective_density_of_valence_states_at_300_K_per_cm3": 1.4e+20, "distance_to_the_next_valence_band_of_its_spin_eV": 0.0}, "structure": {"cell": {"a": 8.119}, "sites": [["Ba", "8c", 0.25, 0.25, 0.25], ["Fe", "4a", 0, 0, 0], ["Ta", "4b", 0.5, 0.5, 0.5], ["O", "24e", 0.2538, 0, 0]], "relaxed_in": "r²SCAN+U (U = 2.5 eV on Fe)", "starting_structure": "a calculated one from the Materials Project"}, "ground_state": {"method": "r²SCAN+U", "program": "dft", "energy_above_hull_meV_per_atom": 0, "magnetic_order": "antiferromagnetic"}, "notes_on_the_results": {"notes": ["Two bands of one spin meet at the valence top.", "The magnetic cell is twice as large as the crystal's primitive cell. That folds the bands, so the next band can be the same one, brought from another wavevector."], "on_the_method": {"known_error": "We have no test on magnets or on bands as narrow as its electrons', whose masses depend strongly on the functional and the U, and whose real carriers often hop as small polarons."}}, "run_times": {"this_property": ["r²SCAN+U single point with band energies, 6 runs (20 atoms, 256 k-points, spin-polarised): from 26 s (bands at 28 k-points) to 69 s (bands at 320 k-points) on 16 vCPUs (AMD EPYC), summing to 4.0 min.", "BoltzTraP2, band interpolation and Boltzmann transport (20 atoms, 22 bands, 560 irreducible k-points): 26 s on 4 vCPUs (AMD EPYC).", "Together these used 67 vCPU-minutes."]}}